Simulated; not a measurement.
{"formula": "Pt5Al2Si", "space_group": "Pbam", "property": "optical response and colour of a metal", "method": {"name": "r²SCAN", "program": "dft", "known_error": "In our tests on 21 metals, its reflectance near 633 nm missed the measured one by 4 percentage points in the median, but by 19 to 28 in copper, TiN and AuAl₂, and in an earlier test by 38 in VN."}, "notes": ["The spectrum is that of independent particles, without local fields or spin–orbit coupling. The free electrons' damping isn't calculated, but taken as 0.1 eV. The transitions between bands are smeared by 0.1 eV, and their lifetimes, which would smooth peaks and dips, are left out.", "A reflectance is a flat surface's at normal incidence, and the colour is that of its mirror reflection in daylight. They and ε are means over polarisations. The film is free-standing and has that mean ε, and the sunlight is AM1.5G. The sphere is far smaller than the wavelength, and a value for a range is a mean over photon energy.", "The lowest plasmon is taken as the first energy at which ε₁ rises through zero with an ε₂ under 2, or under 5 if that zero is sharp. The strongest peak of energy loss can lie far higher. Over 8 eV ε₁ often grazes zero, so the plasmon can be many eV wide, and another zero could have counted. Its energy hasn't been tested against measurement."], "structure": {"cell": {"a": 5.465, "b": 10.671, "c": 3.981}, "sites": [["Pt", "2a", 0, 0, 0], ["Pt", "4g", 0.0791, 0.2783, 0], ["Pt", "4h", 0.1936, 0.5964, 0.5], ["Al", "4h", 0.1519, 0.8504, 0.5], ["Si", "2c", 0, 0.5, 0]], "relaxed_in": "r²SCAN", "starting_structure": "a calculated one from the Alexandria database"}, "values": {"unscreened_plasma_energy_of_free_electrons_eV": 4.33, "least_unscreened_plasma_energy_over_polarisations_eV": 3.83, "polarisation_of_plasmon_and_onset": "along b", "lowest_plasmon_eV": 20.78, "interband_onset_eV": null, "reflectance_percent": {"450 nm": 48, "550 nm": 51, "633 nm": 52, "650 nm": 54}, "permittivity_at_633_nm": {"ε1": -1.8, "ε2": 15}, "interband_ε2": {"0.5 eV": 43, "0.75 eV": 34, "1 eV": 44, "1.25 eV": 36, "1.5 eV": 26, "2 eV": 15, "3 eV": 14, "5 eV": 7.8}, "plasmonic_quality_−ε1/ε2_at_633_nm": 0.12, "colour_CIELAB": {"L*": 76, "a*": 0, "b*": 2, "C*": 2}, "sunlight_absorbed_by_an_opaque_piece_percent": 41, "daylight_through_a_10_nm_film_percent": 28, "width_of_hyperbolic_range_eV": 0.0, "absorption_of_a_small_sphere_in_water_um2_per_um3": {"400 to 700 nm": 16, "700 to 1350 nm": 4.9}, "mean_interband_ε2_from_800_to_2500_nm": 36}, "ground_state": {"method": "r²SCAN", "program": "dft", "energy_above_hull_meV_per_atom": 100, "magnetic_order": "none"}, "notes_on_the_results": {"notes": ["The free electrons' plasma energy is 4.33 eV (3.8 along a, 4.8 along b and 4.3 along c). The plasmon is given for light polarised along b, where the crystal conducts best. That polarisation's ε₁ first rises through zero at 4.07 eV, but with an ε₂ of 7.7 that is too damped to count as a plasmon. The lowest zero that is sharp, or has little loss, is the plasmon at 20.78 eV.", "Up to 8 eV, the mean ε₂ of the transitions between bands has a local peak of 44 at 1.0 eV. For light polarised along b, the ε₂ of the transitions between bands is already over 1 at 0.3 eV, the lowest energy that is looked at, so no onset is given. A clear window, in which it stays under 1 just above the plasmon, is looked for only where the plasmon lies under 5 eV.", "At 633 nm, by axis, ε is 2.9 + 14i along a, −5.6 + 17i along b and −2.6 + 15i along c. Depending on the polarisation, it reflects 44% along a, 59% along b and 53% along c, a contrast of 14 points by the unrounded values.", "The absorption of a small sphere of it in water has no strong, clear peak between 0.5 and 5 eV, but rises to 50 μm² per μm³ by 5 eV. The sphere's plasmon needs ε₁ near −3.5 and a small ε₂.", "From 1.85 eV to 3.43 eV, ε₁ is negative for one polarisation and positive for another, and that is the widest of several such stretches. But to count as hyperbolic it has to be larger in size than ε₂ in both, and no such range is 0.05 eV wide. Within that stretch it comes nearest at 2.32 eV, where ε is 6.1 + 17i along a, −5.2 + 15i along b and 0.57 + 14i along c."]}, "run_times": {"this_property": ["r²SCAN single point with independent-particle optics (16 atoms, 252 k-points, 126-point k-mesh for the optics, 224 bands, k·p interpolation between the k-points): 4.4 min on 4 vCPUs (Intel Xeon)."]}}